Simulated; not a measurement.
{"material": "amorphous Zr₆₅Hf₁₄Mg₁₃Ta₈ oxide", "family": "amorphous high-κ oxides", "design": {"base": "Zr", "second": "Hf", "second_percent": 14, "third": "Ta", "third_percent": 8, "fourth": "Mg", "fourth_percent": 13, "nitrogen": 0}, "nominal_atomic_percent": {"Hf": 4.81, "Mg": 4.47, "O": 65.64, "Ta": 2.75, "Zr": 22.34}, "method": "One cell of this glass, which learned potentials quenched from the melt and DFT then relaxed. One cell's values scatter about the glass's. Springs kept the hot anions from pairing. So fast a quench leaves more disorder than a real glass has, and the composition may really crystallise or unmix. VASP then calculated the cells in r²SCAN+rVV10 at one k-point, without spin. A cell counts as relaxed if no force is over 0.15 eV/Å. A learned potential proposes how the ions follow a strain or a field, and directions in which it slides are pinned. That can leave one cell's modulus a fifth too high. The moduli are Voigt's averages, an upper bound. Neighbours are counted within 1.32 times the cation's usual distance to its three nearest anions, and their means are over the cations. The mean bond length averages each kind of bond's median. The formation energy is from the elements' crystals and molecules, whose runs had their own cutoff and k-meshes, with no correction. The electrons' responses are plain r²SCAN's. The spectrum is of independent electrons on a finer mesh, with the empty bands raised by HSE06's shift. Tauc's line is fitted where α is 30,000 to 200,000 per cm, and no gap is given where it ends well below the cells' lowest transitions. The index is at 633 nm, from ε∞ in a finite field, with that spectrum's dispersion.", "check_against_measurements": {"summary": "Against measurements on dense films and bulk glasses of oxides and oxynitrides, this method's mean error, and its root-mean-square error in a change, were: density 1% low and 5% (45 cases); Young's modulus 18% low and 21% (29 cases); index 1% high and 3% (34 cases); dielectric constant κ 3% low and 37% (76 cases); Tauc gap 13% low and 23% (31 cases, and 1 with no value). Over amorphous materials of all sorts, they were 1% high and 2% for 50 bond lengths, and 1% high and 13% for 53 coordination numbers. No formation energy or thermal conductivity was compared.", "properties": {"density": {"bar": "met", "least_change_taken_as_resolved": "12%"}, "Young's modulus": {"bar": "missed, with an error in a change of 21% (23% among films), against a bar of 11% and 64% for predicting no change", "least_change_taken_as_resolved": "26%"}, "refractive index": {"bar": "missed, with an error in a change of 4.1% among films, against a bar of 3.5% and 19% for predicting no change", "least_change_taken_as_resolved": "7%"}, "dielectric constant κ": {"bar": "missed, with an error in a change of 37% (45% among films), against a bar of 15% and 90% for predicting no change", "least_change_taken_as_resolved": "57%"}, "Tauc gap": {"bar": "missed, with an error in a change of 23%, against a bar of 9% and 39% for predicting no change", "least_change_taken_as_resolved": "26%"}, "mean bond length": {"bar": "missed, with an error in a change of 2.7% among films, against a bar of 2% and 22% for predicting no change", "least_change_taken_as_resolved": "4%"}, "mean coordination number": {"bar": "missed, with an error in a change of 13% (15% among films), against a bar of 10% and 69% for predicting no change", "least_change_taken_as_resolved": "17%"}}}, "known_limit": "In the comparison with measurements, five of nine films with much La or Zr had a calculated κ of 1.6 to 1.8 times the measured one, though two of LaLuO₃ had a third too little. So a rise in κ that comes from adding either may not be real.", "atoms_in_the_cell": {"Hf": 5, "Mg": 4, "O": 68, "Ta": 4, "Zr": 22}, "density_g_per_cm3": 6.251, "youngs_modulus_gpa": 129.794, "mean_coordination": 6.343, "mean_bond_length_angstrom": 2.116, "formation_energy_ev_per_atom": -3.525, "bulk_modulus_gpa": 131.814, "shear_modulus_gpa": 48.58, "failures": [], "structure_from_the_learned_potential": {"cubic_cell_side_angstrom": 10.864, "positions_angstrom": {"Hf": [[0.744, 4.984, 2.374], [2.987, 1.844, 8.118], [5.931, 5.052, 4.68], [8.037, 4.822, 2.117], [10.479, 7.903, 0.833]], "Mg": [[4.593, 4.804, 1.091], [0.14, 1.933, 9.445], [2.236, 9.544, 1.263], [3.589, 6.995, 3.739]], "O": [[1.083, 10.205, 4.684], [9.37, 2.301, 8.358], [6.818, 0.064, 6.564], [7.491, 6.785, 2.086], [1.753, 3.076, 9.183], [3.508, 8.3, 8.146], [2.539, 7.889, 5.392], [5.751, 6.966, 4.059], [9.72, 9.101, 4.703], [5.889, 8.55, 0.414], [6.087, 0.834, 4.23], [0.485, 6.105, 0.598], [8.23, 9.068, 8.127], [2.63, 8.818, 3.105], [1.796, 2.183, 6.399], [4.444, 2.571, 9.506], [7.219, 3.125, 4.924], [3.529, 0.043, 9.166], [4.756, 3.211, 4.479], [7.501, 8.94, 3.227], [10.153, 1.52, 4.781], [8.812, 4.951, 0.329], [1.477, 6.349, 8.344], [6.759, 2.499, 7.67], [10.592, 7.052, 5.697], [6.356, 5.425, 6.583], [4.175, 3.335, 7.047], [8.05, 5.377, 4.22], [9.922, 4.29, 6.243], [8.855, 0.1, 2.133], [8.526, 0.084, 10.026], [4.492, 6.76, 1.816], [3.913, 5.529, 5.227], [1.855, 3.572, 3.579], [9.904, 4.127, 2.99], [9.856, 2.552, 0.019], [3.177, 5.623, 10.642], [3.124, 0.456, 0.922], [9.37, 6.912, 7.759], [10.161, 6.892, 2.83], [9.57, 10.766, 6.885], [5.655, 5.281, 10.381], [0.678, 9.15, 10.556], [0.281, 9.156, 2.299], [4.415, 0.862, 6.891], [7.284, 2.741, 10.192], [10.448, 4.723, 8.899], [4.353, 2.732, 1.461], [3.127, 8.572, 10.604], [1.113, 0.565, 8.521], [4.899, 9.224, 5.824], [5.058, 9.401, 3.271], [0.708, 1.071, 2.107], [6.053, 7.987, 8.746], [1.788, 6.328, 3.331], [2.515, 10.331, 6.71], [6.274, 0.908, 1.213], [7.857, 2.74, 2.307], [4.386, 5.846, 8.228], [8.756, 8.078, 0.01], [7.739, 7.97, 5.859], [6.038, 4.466, 2.563], [1.626, 5.091, 6.245], [6.094, 10.794, 9.245], [3.196, 1.009, 3.807], [0.428, 8.966, 7.524], [1.618, 3.756, 1.03], [7.628, 5.042, 8.665]], "Ta": [[10.814, 5.656, 7.189], [8.764, 3.83, 9.665], [9.608, 8.756, 6.745], [5.903, 7.957, 2.261]], "Zr": [[4.739, 1.028, 10.757], [8.001, 0.823, 8.133], [1.488, 4.872, 10.085], [4.413, 7.143, 10.028], [3.026, 6.594, 6.895], [7.308, 6.829, 7.608], [8.517, 7.359, 3.961], [1.917, 9.453, 8.984], [0.84, 8.029, 4.06], [5.604, 4.177, 8.684], [10.41, 0.058, 3.285], [8.349, 1.396, 0.756], [9.193, 3.304, 4.712], [2.831, 3.672, 5.331], [6.514, 9.802, 4.775], [7.41, 9.178, 10.004], [3.233, 10.012, 4.648], [5.767, 2.018, 6.026], [4.838, 9.959, 7.749], [2.43, 2.004, 2.204], [0.712, 0.424, 6.432], [5.91, 2.303, 2.791]]}}, "structure_relaxed_by_dft": {"cubic_cell_side_angstrom": 10.85, "positions_angstrom": {"Hf": [[0.745, 4.983, 2.369], [2.986, 1.816, 8.096], [5.918, 5.043, 4.667], [8.021, 4.821, 2.094], [10.456, 7.875, 0.84]], "Mg": [[4.573, 4.783, 1.084], [0.146, 1.903, 9.455], [2.233, 9.516, 1.271], [3.589, 6.992, 3.733]], "O": [[1.078, 10.189, 4.678], [9.369, 2.304, 8.362], [6.852, 0.091, 6.536], [7.479, 6.779, 2.085], [1.755, 3.043, 9.179], [3.49, 8.286, 8.141], [2.537, 7.892, 5.397], [5.752, 6.961, 4.054], [9.699, 9.097, 4.69], [5.876, 8.541, 0.41], [6.038, 0.829, 4.225], [0.509, 6.102, 0.594], [8.227, 9.044, 8.13], [2.636, 8.808, 3.11], [1.789, 2.191, 6.389], [4.446, 2.558, 9.487], [7.198, 3.112, 4.906], [3.51, 0.029, 9.173], [4.742, 3.207, 4.471], [7.493, 8.924, 3.233], [10.143, 1.511, 4.772], [8.831, 4.964, 0.321], [1.478, 6.336, 8.323], [6.762, 2.516, 7.664], [10.544, 7.037, 5.674], [6.379, 5.417, 6.555], [4.166, 3.328, 7.037], [8.043, 5.352, 4.195], [9.912, 4.277, 6.214], [8.829, 0.08, 2.135], [8.529, 0.095, 10.019], [4.478, 6.751, 1.811], [3.914, 5.524, 5.208], [1.84, 3.582, 3.568], [9.895, 4.128, 2.97], [9.85, 2.562, 0.028], [3.18, 5.597, 10.596], [3.113, 0.446, 0.934], [9.354, 6.899, 7.745], [10.145, 6.877, 2.816], [9.563, 10.75, 6.889], [5.662, 5.277, 10.382], [0.654, 9.122, 10.533], [0.297, 9.139, 2.29], [4.441, 0.852, 6.916], [7.274, 2.746, 10.19], [10.439, 4.717, 8.873], [4.342, 2.724, 1.456], [3.111, 8.546, 10.605], [1.097, 0.547, 8.499], [4.901, 9.217, 5.833], [5.055, 9.394, 3.272], [0.68, 1.079, 2.085], [6.03, 8.015, 8.728], [1.789, 6.327, 3.334], [2.525, 10.354, 6.706], [6.274, 0.91, 1.218], [7.858, 2.74, 2.321], [4.42, 5.858, 8.209], [8.727, 8.074, 0.03], [7.732, 7.966, 5.858], [6.021, 4.458, 2.554], [1.631, 5.089, 6.229], [6.091, 10.803, 9.234], [3.158, 1.033, 3.823], [0.439, 8.926, 7.491], [1.62, 3.745, 1.025], [7.615, 5.04, 8.662]], "Ta": [[10.799, 5.644, 7.166], [8.76, 3.83, 9.647], [9.591, 8.747, 6.731], [5.895, 7.954, 2.257]], "Zr": [[4.734, 1.021, 10.747], [7.99, 0.837, 8.127], [1.481, 4.852, 10.063], [4.416, 7.14, 10.037], [3.036, 6.588, 6.886], [7.292, 6.823, 7.611], [8.506, 7.338, 3.964], [1.889, 9.43, 8.969], [0.848, 8.02, 4.065], [5.591, 4.165, 8.679], [10.395, 0.04, 3.277], [8.348, 1.4, 0.77], [9.174, 3.297, 4.68], [2.825, 3.659, 5.317], [6.519, 9.799, 4.785], [7.403, 9.184, 9.995], [3.238, 10.013, 4.646], [5.757, 2.02, 6.023], [4.822, 9.917, 7.766], [2.407, 2.011, 2.184], [0.702, 0.44, 6.411], [5.898, 2.299, 2.793]]}}, "run_times": ["melt and quench on the learned potential PET-MAD-S 1.6 (with VASP's single points, to correct its pressure), 6 runs (96 to 103 atoms): 5,862 to 8,276 s each on 4 vCPUs (AMD EPYC).", "r²SCAN+rVV10 relaxation in VASP, 6 runs (96 to 103 atoms): 284 to 697 s each on 16 vCPUs (AMD EPYC).", "r²SCAN response to a field in VASP, 4 runs (96 to 101 atoms): 1,386 to 2,337 s each on 16 vCPUs (AMD EPYC).", "r²SCAN+rVV10 force constants in VASP, 4 runs (96 to 101 atoms): 510 to 714 s each on 16 vCPUs (AMD EPYC, Intel Xeon).", "r²SCAN+rVV10 elastic constants in VASP, 5 runs (96 to 103 atoms): 802 to 1,208 s each on 16 vCPUs (AMD EPYC, Intel Xeon).", "HSE06 levels in VASP, 4 runs (96 to 101 atoms): 166 to 405 s each on 16 vCPUs (AMD EPYC, Intel Xeon).", "r²SCAN optical spectrum in VASP, 4 runs (96 to 101 atoms): 752 to 886 s each on 16 vCPUs (AMD EPYC).", "r²SCAN+rVV10 elastic constants in VASP, with no result: 1,988 s on 16 vCPUs (AMD EPYC)."]}